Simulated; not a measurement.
{"formula": "Mn2Ru", "space_group": "P6_3/mmc", "property": "magnetic ground state among collinear orders", "method": {"name": "r²SCAN", "program": "dft", "known_error": "On metals of V to Ni other than oxides and halides in our tests, it told rightly whether a magnet has a net moment or is an antiferromagnet in 82 of 96, made strong magnets' net moments 14% too large on average, and gave moments to 13 of 22 that have no magnetic order. Its competing phases and elements may have used any of our builds. Put on one zero, their energies agreed within 0.13 meV per atom in nine of ten, but about one magnetic run in fifty ended in another state."}, "notes": ["The moments are spins alone, and a site's is that within a sphere whose radius is about 0.4 of its atom's shortest bond.", "A label such as Mn1 counts that element's sites, in the structure's order.", "Plain r²SCAN's moments in the antiferromagnetic metals that we tested were about right where the measured ones are large, but 1 to 2 μB too high where those are about 2 μB or less. Plain r²SCAN also gives moments, small or large, to many metals that have no magnetic order."], "caution": "Some of these results are doubtful; see the notes after them.", "structure": {"cell": {"a": 4.79, "c": 7.741}, "sites": [["Mn", "2a", 0, 0, 0], ["Mn", "6h", 0.1737, 0.3474, 0.25], ["Ru", "4f", "1/3", "2/3", 0.5706]], "relaxed_in": "r²SCAN", "starting_structure": "a calculated one from the Open Quantum Materials Database"}, "values": {"magnetic_order": "antiferromagnetic", "kind_of_order_is_decided_in_this_method": true, "net_moment_μB_per_formula_unit": 0.0, "site_moments_μB": {"Mn1": [2.92, -2.92], "Mn2": [2.87, -2.87, 2.63, -2.63], "Ru": [0.08, -0.08]}, "list_of_orders": [{"order": "the ground state's order (spins opposed in 2/3 of the Mn2–Mn2 pairs at 2.29 Å and all of the Mn1–Mn2 pairs at 2.41 Å)", "energy_meV_per_magnetic_atom": -490}, {"order": "spins opposed in 2/3 of the Mn2–Mn2 pairs at 2.29 Å and 2/3 of the Mn1–Mn2 pairs at 2.41 Å", "energy_meV_per_magnetic_atom": -409}, {"order": "spins opposed in none of the Mn2–Mn2 pairs at 2.29 Å and all of the Mn1–Mn2 pairs at 2.41 Å", "energy_meV_per_magnetic_atom": -297}, {"order": "parallel spins", "energy_meV_per_magnetic_atom": 0}]}, "ground_state": {"method": "r²SCAN", "program": "dft", "energy_above_hull_meV_per_atom": 222}, "notes_on_the_results": {"notes": ["By their coarse meshes of k-points, the list's energies can be several meV off.", "Spins are opposed in 2/3 of the Mn2–Mn2 pairs at 2.29 Å and in all of the Mn1–Mn2 pairs at 2.41 Å.", "This is the lowest state found from 37 collinear starts. The list's distances and energies, per Mn, are from rougher runs with fewer k-points, on one structure close to the final one. With the two compared states relaxed and with the full k-points, this state lies 182 meV per Mn below the state that parallel spins led to. Some spins of a parallel start turned over by themselves, so there is no relaxed parallel state to compare with. The list leaves out further states, from −251 up.", "By our own fit to the orders' energies, the couplings compete. So a non-collinear order, which this search leaves out, may be lower.", "In its magnetic order, a distortion strains the crystal by up to 0.9% and shifts atoms by up to 0.04 Å, which is averaged out in the structure that is given."]}}